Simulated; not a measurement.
{"step": "IrO(acac)* → Ir(acac)* + O*", "abbreviations": {"acac": "acetylacetonate, C5H7O2"}, "face": "Ir(211)", "about": "Part of a network of reactions for the thermal atomic layer deposition of Ir on itself. The slab was cut from the crystal at rev-vdW-DF2's lattice (a = 3.859 Å), and is 8.5 Å thick, with its lowest 50% of atoms held. It has (111) terraces three atoms wide, between (100) steps. In rev-vdW-DF2's tests of this slab with Cl, CO and an adatom, a finer k-mesh than the energies' moved an energy of adsorption by up to 0.008 eV (0.4%), a wider cell (where the site was the same) by 0.009 eV (0.5%), and more held layers by 0.02 eV (1.2%), where the percentages are of those energies' mean size.", "method": "Plane-wave PAW DFT in our DFT code. rev-vdW-DF2 made the structures and vibrations, from starts that learned potentials proposed, and r²SCAN+rVV10, optB88-vdW and RPBE are single points on those structures. optB88-vdW is close kin to rev-vdW-DF2, so their agreement shows little, and RPBE has no dispersion, so it binds large fragments too weakly. A star marks what is adsorbed. Each fragment is alone in its cell on a clean face, where a film that grows is crowded and rough. Energies are electronic, with no zero-point energy unless they say so. The slab is Ir72, with its lowest 36 atoms held, in a cell of 1.09 nm² by 27.5 Å, with a dipole correction. Its k-mesh is 2×2 shifted for structures and 3×3 shifted for energies, which are extrapolated from a Gaussian smearing of 0.2 eV. Each energy had a search for lower electronic states. rev-vdW-DF2's also tested for a magnet, and the other methods have spin only where it found one. Wavenumbers are with the slab held still, so by the reduced mass the stretch of a bond to one of its atoms is too low, by up to about half where that atom is much the lighter. Reactants and products are each at their lowest found, and apart, from runs that aren't among those timed here. Atoms count as bonded within 1.22 times the sum of their covalent radii plus 0.1 Å, and hollows of different stacking aren't told apart.", "search": "The learned potential PET-MAD began 18 scans and 40 guesses with the bonds half made, and refined the lowest, which it also tried at 24 other places. Another learned potential climbed from 32 copies of the lowest tops. DFT tried 2 of the lowest paths, and a lower one may exist. Moves between sites and conformers are taken to be faster than the step. One calculator jumped between all these structures, which is the likely cause of any warning on its trajectory's energy.", "known_errors": ["Against 15 barriers of small molecules on Ru, Rh, Ir and NiAl, derived from measurements (three are those of functionals that match molecular beams, one of them RPBE), the mean absolute error was 0.41 eV (46% of the mean size) in rev-vdW-DF2, 0.50 (55%) in r²SCAN+rVV10, 0.35 (39%) in optB88-vdW and 0.16 (18%) in RPBE. On average rev-vdW-DF2 put the 7 from the gas 0.56 eV (77%) too low, the 5 splittings on the surface 0.29 eV (31%) too low and the 3 recombinations 0.28 eV (22%) too high. In rev-vdW-DF2, 29 differences between them of over 0.2 eV (0.87 on average) were 58% off, and 86% had the right sign. So rev-vdW-DF2 missed our pass mark (0.2 eV and 25%, with differences under 50% off and 85% right in sign). RPBE met it. Trends between faces are barely tested. No measured case had a halogen, a precursor or a large ligand, or was on Mo or a silicide.", "In all 26 whole reactions that were checked against tabulated enthalpies (of metal halides, carbonyls and RuO₄), all four methods put the way from the gaseous precursor to the film too far uphill, by a mean 1.6 to 1.9 eV a molecule (47% to 57% of the mean size). Their spread doesn't show this error, and how it's shared among the steps is unknown.", "A random 162 steps were searched again on PET-MAD alone, about three times as hard and from another seed. In rev-vdW-DF2 its top was over 0.1 eV lower (about 14% of a typical barrier) in 24, and that much higher in 11. Only 10 of the lower ones were converged saddles that lead to the products, and those were at most 0.5 eV lower.", "As a test of the program alone, VASP made r²SCAN+rVV10 single points on the same structures for 1099 steps of smaller fragments without spin. Its barriers differed from our DFT code's by a mean 0.004 eV (0.6% of their mean size), and by at most 0.03."], "outcome": "The top is a saddle that was converged on DFT's forces, with a negative curvature along its mode. DFT relaxations from its two sides gave the structures before and after it. Those could stop at 0.05 eV/Å, so either may be a shelf and no true minimum.", "top_above_the_reactants_eV": {"rev-vdW-DF2": 0.59, "r²SCAN+rVV10": 0.64, "optB88-vdW": 0.55, "RPBE": 0.57, "range": "0.09 eV, 15% of their mean size (0.09 eV without RPBE)"}, "reaction_energy_eV": {"rev-vdW-DF2": -0.4, "r²SCAN+rVV10": -0.45, "optB88-vdW": -0.4, "RPBE": -0.6, "range": "0.20 eV, 43% of their mean size (0.05 eV without RPBE)", "signs": "agree"}, "rates": {"about": "By transition-state theory, at kT/h over the highest in free energy of the top and the two sides, with no tunnelling, diffusion or count of equivalent paths. Where two fragments meet, a constant is per site, and is to be multiplied by both coverages. The adsorbate's atoms vibrate harmonically on a rigid slab, with imaginary modes and those under 50 cm⁻¹ raised to that, which understates the entropy of what is loosely bound.", "°C": [200, 300, 400], "forward": {"rev-vdW-DF2_zero_point_change_to_the_top_eV": -0.02, "rev-vdW-DF2_prefactor_over_the_top_at_300_°C_per_s": "1.1e+13", "log10_rate_constant_per_s": {"rev-vdW-DF2": [6.9, 8.0, 8.7], "r²SCAN+rVV10": [6.4, 7.6, 8.4], "optB88-vdW": [7.3, 8.4, 9.1], "RPBE": [7.1, 8.1, 8.9], "range": [0.9, 0.8, 0.7], "range_without_RPBE": [0.9, 0.8, 0.7]}}, "backward": {"rev-vdW-DF2_zero_point_change_to_the_top_eV": -0.04, "rev-vdW-DF2_prefactor_over_the_top_at_300_°C_per_s": "9.7e+12", "log10_rate_constant_per_s": {"rev-vdW-DF2": [2.8, 4.6, 5.9], "r²SCAN+rVV10": [1.8, 3.8, 5.2], "optB88-vdW": [3.2, 5.0, 6.2], "RPBE": [0.8, 2.9, 4.5], "range": [2.4, 2.1, 1.7], "range_without_RPBE": [1.4, 1.2, 1.0]}}}, "in_rev-vdW-DF2": {"apart": {"IrO(acac)*": "Ir to 5 Ir; C to 1 Ir (×2); O to 1 Ir; O to 2 Ir", "Ir(acac)*": "Ir to 5 Ir; C to 1 Ir (×2); O to 1 Ir", "O*": "O to 2 Ir"}, "along_the_path": {"before": {"eV_against_the_top_on_the_structures_mesh": -0.47, "parting_Ir1–O16_Å": 2.11, "bonded": "Ir to 5 Ir; C to 1 Ir (×2); O to 1 Ir; O to 2 Ir"}, "top": {"eV_against_the_top_on_the_structures_mesh": 0.0, "parting_Ir1–O16_Å": 3.05, "bonded": "Ir to 5 Ir; C to 1 Ir (×2); O to 1 Ir; O to 2 Ir"}, "after": {"eV_against_the_top_on_the_structures_mesh": -0.07, "parting_Ir1–O16_Å": 3.3, "bonded": "Ir to 5 Ir; C to 1 Ir (×2); O to 1 Ir; O to 3 Ir"}}, "at_the_top": {"bonds_to_the_slab_Å": {"Ir1–Ir(s)": [2.57, 2.58, 2.67, 2.72, 2.72], "C8–Ir(s)": [2.22], "C10–Ir(s)": [2.28], "O15–Ir(s)": [2.0], "O16–Ir(s)": [1.99, 2.0]}, "own_bonds_Å": {"C2–C6": 1.5, "Ir1–O7": 2.08, "C6–O7": 1.28, "C6–C8": 1.45, "C8–C10": 1.46, "C10–C11": 1.51, "C10–O15": 1.35}, "bader_charge_e": -1.09, "bader_charges_e": {"Ir1": 0.22, "C2": -0.0, "C6": 0.78, "O7": -1.08, "C8": -0.11, "C10": 0.55, "C11": 0.03, "O15": -0.97, "O16": -0.77}, "work_function_eV": {"clean": 5.53, "with_it": 4.85}, "d_band_centre_of_the_bonded_atoms_when_clean_eV": -2.05, "largest_move_of_a_slab_atom_Å": 0.15, "wavenumbers_cm-1": "147i 68 80 83 89 98 115 129 150 163 178 212 273 314 322 340 381 389 481 515 536 586 617 810 857 885 956 983 993 1005 1129 1178 1249 1334 1349 1350 1405 1410 1417 1424 1428 2921 2924 2988 2998 3027 3034 3041", "structure_Å": "Ir1 0.00 0.00 0.79; C2 3.03 -0.48 2.66; H3 4.09 -0.57 2.39; H4 2.94 -0.63 3.75; H5 2.45 -1.27 2.17; C6 2.47 0.87 2.33; O7 1.20 0.98 2.19; C8 3.41 1.98 2.25; H9 4.38 1.71 2.66; C10 3.22 3.41 2.09; C11 4.31 4.33 2.61; H12 4.32 5.26 2.03; H13 4.07 4.59 3.66; H14 5.30 3.87 2.57; O15 2.00 3.98 2.02; O16 -1.91 -2.33 1.30; Ir(s) -1.10 0.88 -1.35; Ir(s) 1.10 -0.89 -1.36; Ir(s) 1.37 1.69 -0.75; Ir(s) -0.33 -2.61 0.10; Ir(s) -2.49 -0.85 0.10; Ir(s) 3.81 2.45 0.11; Ir(s) 1.68 4.23 0.07"}}, "run_times": ["a search for a fragment's poses with the learned potential PET-MAD (88 atoms): 1,002 s on 16 vCPUs (Intel Xeon).", "a search for a step's saddles with the learned potential PET-MAD (88 atoms): 916 s on 16 vCPUs (Intel Xeon).", "rev-vdW-DF2 search for a saddle and its ends in our DFT code, with the learned potential PET-MAD choosing the steps (88 atoms): 904 s on 16 vCPUs (AMD EPYC).", "rev-vdW-DF2 relaxation of a slab in our DFT code (72 atoms): 37 s on 16 vCPUs (AMD EPYC).", "rev-vdW-DF2 single point on a slab in our DFT code, with a search for lower electronic states, 3 runs (72 to 88 atoms): 43 to 546 s each on 16 vCPUs (AMD EPYC).", "r²SCAN+rVV10 single point on a slab in our DFT code, with a search for lower electronic states, 2 runs (72 to 88 atoms): 302 to 977 s each on 16 vCPUs (AMD EPYC, Intel Xeon).", "optB88-vdW single point on a slab in our DFT code, with a search for lower electronic states, 2 runs (72 to 88 atoms): 76 to 201 s each on 16 vCPUs (AMD EPYC, Intel Xeon).", "RPBE single point on a slab in our DFT code, with a search for lower electronic states, 2 runs (72 to 88 atoms): 53 to 75 s each on 16 vCPUs (AMD EPYC, Intel Xeon).", "searches for saddles and their ends with a learned potential, and not DFT (88 atoms): 52 s on one shared H100.", "rev-vdW-DF2 force constants of an adsorbate by finite differences in our DFT code, 3 runs (88 atoms): 802 to 912 s each on 16 vCPUs (AMD EPYC, Intel Xeon)."]}